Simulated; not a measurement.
{"material": "amorphous Ge₂₁Te₄₅S₃₄", "family": "selector and phase-change alloys", "design": {"base": "Te", "second": "Ge", "second_percent": 21, "third": "S", "third_percent": 34, "fourth": null, "fourth_percent": 0}, "nominal_atomic_percent": {"Ge": 21.0, "S": 34.0, "Te": 45.0}, "method": "One cell of this glass, which learned potentials quenched from the melt and DFT then relaxed. One cell's values scatter about the glass's. The melts were cooled under a load, which was chosen to bring six trial glasses near their measured densities. So fast a quench leaves more disorder than a real glass has, and the composition may really crystallise or unmix. VASP then calculated the cells in r²SCAN+rVV10 at one k-point, without spin. A cell counts as relaxed if no force is over 0.15 eV/Å. A learned potential proposes how the ions follow a strain or a field, and directions in which it slides are pinned. That can leave one cell's modulus a fifth too high. The moduli are Voigt's averages, an upper bound. Neighbours are counted within 0.4 Å of the sum of their covalent radii but not across four-membered rings, and their means are over the atoms. The mean bond length averages each kind of bond's median. The formation energy is from the elements' crystals and molecules, whose runs had their own cutoff and k-meshes, with no correction. The electrons' responses are plain r²SCAN's. The spectrum is of independent electrons on a finer mesh, with the empty bands raised by HSE06's shift. Tauc's line is fitted where α is 100,000 to 400,000 per cm. The index is at 1550 nm, from that spectrum alone. The index leaves out the defects' absorption, below the Tauc gap or under 0.25 eV in r²SCAN. A nearly gapless cell's index can be a fifth from the others'.", "check_against_measurements": {"summary": "Against measurements on chalcogenide films and glasses, this method's mean error, and its root-mean-square error in a change, were: density 3% low and 4% (32 cases, and 1 with no value); Young's modulus 14% low and 20% (32 cases); index 7% high and 11% (18 cases); dielectric constant κ 4% high and 24% (8 cases, and 2 with no value); Tauc gap 22% low and 29% (27 cases). Over amorphous materials of all sorts, they were 1% high and 2% for 50 bond lengths, and 1% high and 13% for 53 coordination numbers. Between like materials the Tauc gap did no better than predicting no change. There were too few cases to judge dielectric constant κ. No formation energy or thermal conductivity was compared.", "properties": {"density": {"bar": "met", "least_change_taken_as_resolved": "10%"}, "Young's modulus": {"bar": "missed, with an error in a change of 20%, against a bar of 13% and 44% for predicting no change", "least_change_taken_as_resolved": "22%"}, "refractive index": {"bar": "missed, with an error in a change of 11%, against a bar of 3.5% and 22% for predicting no change", "least_change_taken_as_resolved": "13%"}, "mean bond length": {"bar": "missed, with an error in a change of 2.7% among films, against a bar of 2% and 22% for predicting no change", "least_change_taken_as_resolved": "4%"}, "mean coordination number": {"bar": "missed, with an error in a change of 13% (15% among films), against a bar of 10% and 69% for predicting no change", "least_change_taken_as_resolved": "17%"}}, "failed": {"Tauc gap, between like materials": "an error in a change of 29%, against a bar of 9% and 24% for predicting no change"}}, "atoms_in_the_cell": {"Ge": 21, "S": 34, "Te": 45}, "density_g_per_cm3": 4.378, "youngs_modulus_gpa": 17.368, "mean_coordination": 2.46, "mean_bond_length_angstrom": 2.472, "formation_energy_ev_per_atom": -0.102, "static_dielectric_constant": 17.187, "refractive_index": 3.278, "tauc_gap_ev": 0.829, "bulk_modulus_gpa": 14.076, "shear_modulus_gpa": 6.709, "electronic_dielectric_constant": 10.416, "hse06_gap_between_levels_at_gamma_ev": 1.162, "failures": [], "structure_from_the_learned_potential": {"cubic_cell_side_angstrom": 14.719, "positions_angstrom": {"Ge": [[9.414, 8.841, 12.036], [7.319, 4.854, 5.964], [12.292, 13.303, 0.298], [13.349, 4.481, 1.846], [9.081, 13.986, 9.821], [13.247, 7.965, 1.788], [11.38, 8.637, 14.28], [10.322, 6.416, 6.33], [7.015, 11.307, 10.507], [6.74, 14.151, 12.515], [9.499, 13.833, 14.523], [1.259, 12.977, 14.58], [11.787, 1.183, 8.157], [1.471, 3.589, 1.792], [7.711, 12.168, 7.262], [5.653, 10.528, 4.993], [10.133, 2.947, 6.456], [11.812, 8.308, 9.269], [7.96, 7.895, 4.263], [11.381, 1.854, 0.142], [3.018, 0.605, 2.112]], "S": [[6.701, 12.485, 5.301], [12.913, 0.557, 1.149], [6.632, 8.705, 5.879], [8.453, 6.03, 7.495], [1.386, 13.74, 1.982], [10.088, 8.105, 4.909], [9.664, 8.177, 9.899], [7.669, 12.734, 13.99], [12.097, 6.793, 7.615], [7.969, 2.708, 5.977], [12.708, 6.219, 3.071], [11.4, 9.282, 1.692], [11.222, 13.747, 13.074], [5.594, 12.946, 11.036], [8.408, 0.594, 11.5], [10.452, 12.567, 1.373], [7.488, 5.723, 3.902], [9.168, 11.869, 10.488], [14.438, 2.992, 3.082], [9.628, 7.364, 13.717], [9.688, 11.241, 6.925], [10.986, 4.584, 5.228], [7.777, 14.271, 8.046], [9.247, 1.194, 0.536], [2.254, 1.977, 0.446], [11.067, 10.207, 12.72], [13.33, 7.555, 14.287], [10.595, 3.005, 8.656], [11.209, 1.041, 5.993], [11.318, 3.838, 1.169], [11.281, 14.155, 9.451], [13.272, 7.633, 10.844], [6.421, 10.758, 8.442], [0.32, 4.976, 0.444]], "Te": [[2.574, 9.198, 0.097], [1.24, 5.412, 8.264], [12.802, 12.287, 4.651], [5.452, 14.642, 1.669], [7.067, 3.463, 12.742], [0.698, 0.008, 12.706], [4.798, 4.746, 6.626], [1.827, 10.913, 10.647], [4.336, 1.502, 6.825], [13.969, 11.397, 0.217], [0.775, 6.773, 5.782], [3.839, 6.924, 2.213], [5.364, 6.847, 14.578], [13.443, 5.258, 10.528], [3.299, 11.624, 13.731], [10.09, 12.021, 4.603], [4.994, 5.101, 9.393], [5.301, 10.366, 2.446], [3.368, 7.767, 9.122], [7.828, 9.296, 2.092], [2.498, 7.787, 11.832], [3.366, 1.431, 10.934], [14.365, 1.279, 8.588], [11.758, 2.101, 12.27], [14.637, 3.334, 6.761], [3.335, 13.748, 7.9], [2.509, 1.599, 4.439], [0.524, 9.192, 2.921], [5.608, 2.149, 9.455], [3.379, 10.556, 6.387], [11.179, 4.782, 12.349], [7.004, 4.682, 0.469], [8.562, 5.019, 11.077], [3.575, 4.321, 3.151], [1.585, 3.598, 11.128], [3.33, 7.703, 5.671], [12.648, 10.693, 8.593], [1.025, 13.634, 6.508], [14.424, 12.774, 11.035], [4.911, 0.825, 13.753], [3.427, 5.285, 12.703], [13.599, 9.65, 5.136], [6.858, 9.331, 12.133], [0.529, 9.819, 8.352], [2.215, 12.062, 4.32]]}}, "structure_relaxed_by_dft": {"cubic_cell_side_angstrom": 14.689, "positions_angstrom": {"Ge": [[9.317, 8.882, 12.006], [7.362, 4.848, 5.917], [12.434, 13.262, 0.219], [13.277, 4.51, 1.902], [9.053, 13.933, 9.718], [13.074, 7.968, 1.838], [11.244, 8.689, 14.29], [10.321, 6.449, 6.337], [6.972, 11.28, 10.391], [6.787, 14.104, 12.47], [9.569, 13.762, 14.458], [1.33, 12.946, 14.379], [11.786, 1.196, 8.183], [1.46, 3.669, 1.816], [7.623, 12.152, 7.137], [5.477, 10.472, 4.942], [10.152, 2.957, 6.461], [11.77, 8.424, 9.271], [7.953, 7.904, 4.21], [11.372, 1.831, 0.197], [3.04, 0.627, 2.084]], "S": [[6.556, 12.447, 5.198], [12.952, 0.578, 1.15], [6.525, 8.644, 5.761], [8.468, 6.008, 7.492], [1.609, 13.575, 1.839], [10.079, 8.138, 4.91], [9.595, 8.306, 9.843], [7.729, 12.659, 13.896], [12.07, 6.861, 7.656], [8.007, 2.7, 5.914], [12.461, 6.22, 3.069], [11.242, 9.294, 1.747], [11.275, 13.775, 12.986], [5.598, 12.967, 10.954], [8.439, 0.57, 11.429], [10.56, 12.488, 1.289], [7.579, 5.701, 3.847], [9.136, 11.797, 10.322], [14.425, 3.081, 3.167], [9.545, 7.377, 13.663], [9.59, 11.208, 6.783], [11.062, 4.61, 5.289], [7.742, 14.262, 7.945], [9.247, 1.122, 0.579], [2.172, 2.01, 0.479], [10.922, 10.274, 12.74], [13.193, 7.581, 14.301], [10.53, 2.979, 8.676], [11.285, 1.084, 5.995], [11.259, 3.818, 1.216], [11.26, 14.092, 9.407], [13.164, 7.721, 10.911], [6.322, 10.752, 8.336], [0.258, 5.049, 0.49]], "Te": [[2.083, 9.348, 14.649], [1.335, 5.392, 8.418], [12.695, 12.384, 4.662], [5.587, 0.329, 1.672], [7.296, 3.439, 12.731], [0.556, 14.636, 12.527], [4.88, 4.819, 6.648], [1.895, 10.845, 10.498], [4.248, 1.368, 6.658], [14.102, 11.255, 0.101], [0.625, 6.692, 5.886], [4.003, 7.007, 2.252], [5.527, 6.741, 14.525], [13.492, 5.381, 10.524], [3.37, 11.513, 13.589], [9.997, 12.012, 4.497], [5.306, 4.696, 9.35], [5.263, 10.348, 2.344], [3.349, 7.929, 9.118], [7.86, 9.467, 2.121], [2.662, 7.755, 11.942], [3.035, 1.273, 10.821], [14.32, 1.314, 8.775], [11.702, 2.089, 12.312], [0.085, 3.285, 6.901], [3.38, 13.617, 7.927], [2.391, 1.436, 4.484], [0.349, 9.154, 3.015], [5.496, 1.947, 9.507], [3.189, 10.324, 6.435], [11.308, 4.822, 12.43], [7.173, 4.615, 0.5], [8.796, 5.047, 11.118], [3.585, 4.436, 3.132], [1.576, 3.606, 11.213], [3.116, 7.625, 5.345], [12.722, 10.731, 8.591], [0.927, 13.426, 6.753], [14.302, 12.52, 10.922], [4.99, 0.901, 13.678], [3.504, 5.198, 12.829], [13.45, 9.759, 5.193], [6.751, 9.327, 12.052], [0.66, 9.379, 8.438], [2.054, 12.051, 4.54]]}}, "run_times": ["melt and quench on a learned NEP in LAMMPS, and an anneal on PET-MAD-S 1.6, 6 runs (100 atoms): 2,060 to 2,204 s each on 4 vCPUs (AMD EPYC).", "r²SCAN+rVV10 relaxation in VASP, 6 runs (100 atoms): 733 to 1,807 s each on 16 vCPUs (AMD EPYC, Intel Xeon).", "r²SCAN response to a field in VASP, 3 runs (100 atoms): 1,658 to 3,695 s each on 16 vCPUs (AMD EPYC, Intel Xeon).", "r²SCAN+rVV10 force constants in VASP, 3 runs (100 atoms): 569 to 892 s each on 16 vCPUs (AMD EPYC, Intel Xeon).", "r²SCAN+rVV10 elastic constants in VASP, 6 runs (100 atoms): 828 to 1,270 s each on 16 vCPUs (AMD EPYC, Intel Xeon).", "HSE06 levels in VASP, 4 runs (100 atoms): 163 to 213 s each on 16 vCPUs (AMD EPYC, Intel Xeon).", "r²SCAN optical spectrum in VASP, 4 runs (100 atoms): 552 to 891 s each on 16 vCPUs (AMD EPYC, Intel Xeon).", "r²SCAN response to a field in VASP, with no result: 175 s on 16 vCPUs (AMD EPYC)."]}